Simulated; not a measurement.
{"material": "amorphous SiO₂/largely crystalline HfO₂ with an oxide layer of 50% Lu and 50% Ti", "family": "dipole layers between amorphous silica and largely crystalline hafnia", "design": {"dopant": "Lu", "codopant": "Ti", "share": 50}, "added_cations_1e14_per_cm2": {"Lu": 3.63, "Ti": 3.63}, "method": "Learned potentials made this structure. NEP89 quenched the two films, and PET-MAD relaxed them, and then, with every mass set to 25 u, melted the middle of the stack at 5000 K, held it at 3200 K for 4.5 ps, cooled it to 1400 K in 9 ps and then to 100 K, and relaxed it. r²SCAN at 500 eV (PAW, Γ point, dipole correction) then relaxed it for up to 12 steps, towards 0.12 eV/Å. Atoms tagged 0 stayed where the potentials put them, and those tagged 2 moved as one body. The undoped stacks' and crystalline oxides' values were calculated beforehand in the DFT code, with the same PAW files. A threshold shift is the vacuum step of a blank, which is the same stack with a layer of HfO₂, less this stack's.", "check_against_measurements": "This method missed its check: for six elements, differences between mean shifts were 0.32 V off, where 0.25 was allowed and predicting no change gives 0.44. That supports a large change's direction, and not its size. The other quantities are unchecked. No measured shift was compared for Lu. Measured with Ti alone, in other stacks: about +0.25 V for 1 nm of its oxide (Maeng et al., Applied Physics Letters 96, 082905, 2010).", "limits": "There is no silicon channel, gate metal or fixed charge, and the layer was put at the interface by hand. The potentials have no explicit long-range electrostatics. PET-MAD's energies favour large dipoles more than r²SCAN's do, so it probably exaggerates differences between layers. The slab's free faces can set its gap. The melt's height is fixed by an assumed volume for each oxide, which the added thickness mostly repeats.", "note": "This is one small glass. Its step scatters from glass to glass by 0.6 to 1.2 V, depending on the layer, so only the mean of many is a prediction. A state's shares are as the DFT code divides it among the atoms, and another division would give other shares.", "zero_of_the_shifts": "The blank only adds HfO₂ to HfO₂, which should shift nothing, yet its vacuum step lies 0.26 ± 0.05 V from that of the stack with no layer, for an unknown cause. So the zero of these shifts is unsure by about that much, and those from the blank were mostly more negative than the measured ones. This layer's mean shift is negative from the blank and positive from the stack with no layer, so the calculation doesn't show which way it moves a threshold.", "threshold_shift_of_all_cells_V": {"mean": -0.128, "standard_error": 0.069, "cells": 127, "mean_from_the_stack_with_no_layer": 0.135}, "r2SCAN": {"vacuum_step_hafnia_less_silica_eV": -1.254, "slab_gap_eV": 3.267, "highest_filled_state_shares": {"O": 0.94, "Si": 0.0, "Hf": 0.05, "Ti": 0.01, "Lu": 0.01}, "lowest_empty_state_shares": {"O": 0.2, "Si": 0.01, "Hf": 0.04, "Ti": 0.75, "Lu": 0.0}, "threshold_shift_V": -0.423, "largest_force_left_eV_per_angstrom": 0.052, "dopants": {"Lu": {"effective_coordination_number": 4.98, "oxygen_bond_angstrom": 2.202, "share_of_its_oxygens_on_Si": 0.2, "share_of_its_oxygens_on_Hf": 0.8}, "Ti": {"effective_coordination_number": 4.39, "oxygen_bond_angstrom": 1.871, "share_of_its_oxygens_on_Si": 0.41, "share_of_its_oxygens_on_Hf": 0.47}}, "Si_O_Si_bridges": 42, "oxygens_on_one_Si": 12, "O_O_bonds": 0}, "structure_from_the_learned_potentials": {"cell_angstrom": [10.5, 10.5, 29.0], "elements": "O O O O Si O O Si Si Si O O Si O O O O Si Si O O O O O Si Si O Si O O O O O Si Si Si O Si Si Si Si O O O O O O Si O O O O O O O O O O Si Si Si O O Si O O Si O O O Si O O O Hf O O Hf O O O Hf O O Hf O Hf Hf O O O O Hf Hf Hf O O O Hf Hf O O O O O O O Hf Hf Hf Hf O O Hf Hf O O O O Hf O O Hf Hf O Hf O Hf O O O Hf O O O O O O Hf O O O O O O O Ti O Lu O O Lu Lu O O O O O O Lu O Ti O Ti O Ti", "tags": "0100101111100111011011101001101010000000011100100110101000010000011011102121121212222122211211122112222222111111122211111211211212121212222212111111111111111111111111", "positions_angstrom": [[6.782, 2.084, 7.562], [1.76, 8.112, 11.925], [2.41, 1.189, 8.359], [6.141, 0.869, 5.322], [10.463, 7.02, 14.355], [6.708, 7.78, 6.591], [4.971, 8.863, 10.576], [10.338, 1.998, 11.098], [10.266, 4.976, 9.844], [0.49, 7.206, 11.445], [4.146, 4.607, 18.043], [4.824, 8.987, 5.443], [7.979, 6.825, 7.009], [5.501, 0.076, 12.583], [4.865, 6.25, 9.802], [0.906, 5.896, 10.58], [10.348, 5.186, 8.244], [2.346, 0.493, 9.835], [8.564, 7.21, 9.912], [9.706, 1.882, 7.964], [1.255, 1.289, 10.754], [10.044, 2.059, 12.73], [8.823, 5.626, 10.217], [5.014, 4.557, 7.759], [5.117, 10.432, 11.017], [10.426, 5.354, 6.629], [1.465, 5.712, 6.177], [10.009, 2.211, 14.379], [2.06, 9.437, 9.431], [2.702, 5.34, 8.454], [10.335, 3.482, 10.454], [10.083, 3.88, 6.072], [6.377, 6.308, 17.464], [9.359, 0.531, 8.799], [7.016, 2.098, 5.949], [4.957, 0.007, 6.05], [5.346, 5.989, 5.5], [6.513, 0.741, 8.419], [1.21, 9.049, 8.082], [5.143, 7.518, 6.11], [9.977, 2.309, 6.418], [9.84, 8.003, 10.581], [3.508, 8.978, 14.019], [1.119, 2.421, 14.734], [9.336, 6.486, 6.133], [7.905, 10.429, 8.438], [3.632, 0.559, 10.783], [2.366, 6.455, 7.327], [0.948, 1.643, 6.083], [7.14, 7.567, 10.518], [6.047, 0.811, 9.979], [7.331, 5.355, 7.198], [1.53, 10.426, 13.135], [8.602, 1.874, 5.609], [4.011, 3.881, 10.321], [1.222, 7.476, 7.873], [6.362, 3.542, 5.549], [3.753, 7.246, 6.973], [2.174, 0.802, 6.763], [5.556, 7.364, 10.786], [5.979, 4.816, 6.479], [10.334, 9.829, 8.358], [5.356, 10.391, 7.648], [4.13, 4.898, 9.075], [1.809, 9.721, 6.735], [3.552, 1.298, 14.61], [3.922, 4.029, 11.97], [3.577, 0.885, 5.943], [9.285, 1.017, 10.353], [3.354, 5.415, 12.625], [2.055, 8.918, 13.306], [8.545, 7.534, 8.328], [7.576, 5.527, 21.851], [3.865, 7.064, 17.727], [2.325, 6.646, 22.148], [1.273, 7.334, 17.422], [2.694, 9.37, 19.294], [9.327, 1.394, 22.149], [0.47, 0.069, 17.629], [7.574, 8.053, 21.659], [6.371, 8.753, 15.143], [4.075, 4.062, 23.248], [4.066, 2.806, 21.665], [5.825, 8.019, 23.611], [2.324, 1.397, 22.149], [9.143, 7.676, 14.945], [5.827, 6.645, 22.143], [4.074, 9.311, 23.246], [2.328, 5.212, 23.678], [4.781, 3.912, 15.683], [4.098, 1.885, 17.956], [0.572, 8.052, 21.662], [2.327, 5.632, 18.391], [0.344, 3.257, 19.629], [10.313, 4.505, 16.538], [5.828, 5.21, 23.671], [0.573, 2.803, 21.667], [1.837, 1.51, 19.986], [5.536, 0.483, 17.692], [5.826, 1.395, 22.148], [9.326, 2.767, 23.619], [2.322, 8.019, 23.617], [5.825, 10.459, 23.674], [2.326, 10.461, 23.675], [4.074, 0.28, 21.856], [7.574, 2.803, 21.664], [5.962, 6.897, 20.012], [7.624, 2.463, 19.429], [4.285, 3.18, 19.552], [7.325, 5.444, 19.075], [4.169, 8.049, 19.52], [9.123, 3.445, 15.01], [5.794, 1.549, 19.891], [0.575, 9.308, 23.246], [7.576, 9.307, 23.244], [9.326, 10.458, 23.676], [6.447, 5.645, 15.041], [9.864, 9.013, 19.466], [8.259, 8.292, 17.578], [0.99, 10.226, 19.57], [8.765, 6.728, 19.85], [7.576, 0.278, 21.857], [5.177, 10.214, 14.568], [7.483, 7.335, 15.927], [9.324, 8.016, 23.614], [9.939, 7.289, 18.263], [0.317, 5.197, 18.61], [7.577, 4.061, 23.244], [1.826, 4.299, 16.777], [9.324, 5.21, 23.673], [8.858, 4.057, 19.698], [0.576, 4.059, 23.251], [7.776, 0.747, 18.057], [5.824, 2.77, 23.616], [5.661, 9.401, 18.962], [0.576, 0.276, 21.856], [0.577, 5.525, 21.858], [2.324, 2.77, 23.621], [9.327, 6.644, 22.144], [4.067, 8.055, 21.662], [9.475, 1.544, 20.023], [4.074, 5.529, 21.857], [2.596, 6.728, 20.048], [6.066, 4.093, 19.877], [1.218, 8.126, 14.512], [4.288, 9.873, 16.534], [4.932, 5.79, 13.589], [6.098, 1.202, 15.769], [2.907, 8.19, 16.148], [10.261, 6.72, 12.792], [2.325, 3.967, 19.673], [6.846, 3.296, 15.598], [7.656, 8.817, 19.611], [5.485, 6.99, 12.38], [3.987, 6.502, 15.223], [8.884, 5.835, 17.119], [5.36, 4.085, 12.785], [2.929, 2.829, 12.389], [10.18, 2.634, 17.638], [3.15, 2.77, 16.254], [0.389, 5.68, 15.082], [4.917, 5.613, 16.568], [9.466, 0.971, 15.315], [9.515, 0.951, 17.174], [7.217, 3.472, 17.647], [2.258, 1.571, 13.462]]}, "structure_after_r2SCAN": {"cell_angstrom": [10.5, 10.5, 29.0], "elements": "O O O O Si O O Si Si Si O O Si O O O O Si Si O O O O O Si Si O Si O O O O O Si Si Si O Si Si Si Si O O O O O O Si O O O O O O O O O O Si Si Si O O Si O O Si O O O Si O O O Hf O O Hf O O O Hf O O Hf O Hf Hf O O O O Hf Hf Hf O O O Hf Hf O O O O O O O Hf Hf Hf Hf O O Hf Hf O O O O Hf O O Hf Hf O Hf O Hf O O O Hf O O O O O O Hf O O O O O O O Ti O Lu O O Lu Lu O O O O O O Lu O Ti O Ti O Ti", "tags": "0100101111100111011011101001101010000000011100100110101000010000011011102121121212222122211211122112222222111111122211111211211212121212222212111111111111111111111111", "positions_angstrom": [[6.782, 2.084, 7.562], [1.82, 7.935, 11.791], [2.41, 1.189, 8.359], [6.141, 0.869, 5.322], [10.428, 6.857, 14.212], [6.708, 7.78, 6.591], [4.98, 8.847, 10.472], [10.318, 1.946, 11.037], [10.227, 4.914, 9.819], [0.51, 7.101, 11.338], [4.048, 4.359, 17.796], [4.824, 8.987, 5.443], [7.979, 6.825, 7.009], [5.557, -0.003, 12.503], [4.88, 6.227, 9.782], [0.914, 5.77, 10.524], [10.348, 5.186, 8.244], [2.357, 0.472, 9.818], [8.573, 7.181, 9.898], [9.706, 1.882, 7.964], [1.252, 1.259, 10.726], [10.006, 1.939, 12.632], [8.798, 5.59, 10.198], [5.014, 4.557, 7.759], [5.124, 10.397, 10.96], [10.426, 5.354, 6.629], [1.465, 5.712, 6.177], [9.948, 1.998, 14.26], [2.076, 9.422, 9.419], [2.702, 5.34, 8.454], [10.274, 3.414, 10.395], [10.083, 3.88, 6.072], [6.293, 6.078, 17.237], [9.359, 0.531, 8.799], [7.016, 2.098, 5.949], [4.957, 0.007, 6.05], [5.346, 5.989, 5.5], [6.513, 0.741, 8.419], [1.21, 9.049, 8.082], [5.143, 7.518, 6.11], [9.977, 2.309, 6.418], [9.894, 7.949, 10.49], [3.481, 8.821, 13.863], [1.052, 2.156, 14.625], [9.336, 6.486, 6.133], [7.905, 10.429, 8.438], [3.621, 0.526, 10.802], [2.366, 6.455, 7.327], [0.948, 1.643, 6.083], [7.16, 7.563, 10.51], [6.029, 0.833, 9.963], [7.331, 5.355, 7.198], [1.442, 10.23, 12.974], [8.602, 1.874, 5.609], [3.982, 3.797, 10.232], [1.222, 7.476, 7.873], [6.362, 3.542, 5.549], [3.753, 7.246, 6.973], [2.174, 0.802, 6.763], [5.571, 7.358, 10.738], [5.979, 4.816, 6.479], [10.334, 9.829, 8.358], [5.356, 10.391, 7.648], [4.13, 4.898, 9.075], [1.809, 9.721, 6.735], [3.479, 1.093, 14.384], [3.864, 3.922, 11.872], [3.577, 0.885, 5.943], [9.259, 0.957, 10.347], [3.334, 5.339, 12.472], [2.033, 8.752, 13.167], [8.545, 7.534, 8.328], [7.468, 5.238, 21.568], [3.781, 6.804, 17.495], [2.216, 6.357, 21.864], [1.177, 7.095, 17.188], [2.615, 9.1, 18.944], [9.218, 1.105, 21.866], [0.376, -0.179, 17.351], [7.465, 7.764, 21.376], [6.318, 8.544, 14.966], [3.966, 3.773, 22.964], [3.958, 2.516, 21.381], [5.716, 7.729, 23.327], [2.215, 1.108, 21.866], [9.121, 7.517, 14.821], [5.718, 6.355, 21.859], [3.965, 9.022, 22.962], [2.218, 4.923, 23.394], [4.697, 3.716, 15.443], [3.978, 1.659, 17.723], [0.463, 7.763, 21.378], [2.229, 5.387, 18.138], [0.246, 3.014, 19.374], [10.22, 4.288, 16.312], [5.719, 4.921, 23.388], [0.464, 2.514, 21.383], [1.745, 1.234, 19.708], [5.433, 0.264, 17.53], [5.717, 1.106, 21.864], [9.217, 2.478, 23.336], [2.214, 7.73, 23.334], [5.716, 10.17, 23.391], [2.217, 10.172, 23.392], [3.966, -0.009, 21.572], [7.466, 2.513, 21.38], [5.847, 6.61, 19.749], [7.53, 2.218, 19.174], [4.175, 2.943, 19.297], [7.234, 5.194, 18.841], [4.091, 7.782, 19.272], [9.051, 3.24, 14.832], [5.686, 1.285, 19.611], [0.466, 9.019, 22.963], [7.467, 9.018, 22.961], [9.217, 10.168, 23.392], [6.4, 5.44, 14.818], [9.789, 8.775, 19.217], [8.156, 8.057, 17.37], [0.92, 9.963, 19.267], [8.679, 6.477, 19.61], [7.467, -0.011, 21.574], [5.138, 10.024, 14.426], [7.425, 7.112, 15.718], [9.215, 7.727, 23.33], [9.85, 7.041, 18.032], [0.213, 4.963, 18.368], [7.468, 3.772, 22.961], [1.723, 4.053, 16.556], [9.215, 4.921, 23.39], [8.767, 3.801, 19.459], [0.467, 3.77, 22.967], [7.668, 0.475, 17.851], [5.715, 2.481, 23.332], [5.564, 9.15, 18.754], [0.467, -0.013, 21.573], [0.468, 5.236, 21.574], [2.215, 2.48, 23.338], [9.218, 6.355, 21.861], [3.958, 7.766, 21.378], [9.374, 1.274, 19.747], [3.965, 5.24, 21.573], [2.495, 6.471, 19.787], [5.982, 3.818, 19.613], [1.193, 7.947, 14.363], [4.208, 9.673, 16.352], [4.908, 5.686, 13.436], [6.01, 1.009, 15.602], [2.834, 8.015, 15.991], [10.208, 6.636, 12.645], [2.219, 3.713, 19.418], [6.747, 3.079, 15.342], [7.585, 8.62, 19.366], [5.474, 6.97, 12.316], [3.936, 6.336, 15.022], [8.788, 5.609, 16.881], [5.311, 3.955, 12.646], [2.815, 2.79, 12.324], [10.068, 2.384, 17.396], [3.07, 2.559, 16.021], [0.314, 5.468, 14.868], [4.837, 5.394, 16.358], [9.338, 0.745, 15.11], [9.396, 0.703, 16.964], [7.144, 3.236, 17.39], [2.174, 1.392, 13.262]]}, "run_times": ["melt and quench of 2 cells with the learned potential PET-MAD, 64 runs (166 atoms): 2,174 to 5,168 s each on 4 vCPUs (AMD EPYC, Intel Xeon).", "r²SCAN relaxation, 128 runs (166 atoms): 127 to 1,199 s each on 16 vCPUs (AMD EPYC, Intel Xeon).", "HSE06 single point, 3 runs (166 atoms): 508 to 997 s each on 16 vCPUs (AMD EPYC, Intel Xeon)."]}